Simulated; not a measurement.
{"formula": "CsAg2BiS3", "space_group": "P2_1/c", "property": "orbital make-up of the electronic states", "method": {"name": "r²SCAN+rVV10, with Löwdin's projections of the states", "program": "our DFT code", "known_error": "In our tests on 61 crystals, our DFT code and VASP agreed within 0.05 eV on a centre and 1 point on a share nine times in ten, but another choice of orbitals often changes a share by 10 to 60% of itself, and typically moves a centre by 0.1 eV, or by 0.3 for an early metal's d and 0.7 for a metal's p."}, "notes": ["Our DFT code projects the states on free atoms' orbitals, made orthogonal by Löwdin's method, and our own script averages over energy, so counts and shares are approximate.", "A shell's centre is the mean energy of the middle 80% of its filled states, over all its element's atoms, and its marks are the means around their 10% and 90% points. Its count includes its share of the bonds, so a formally empty shell has one too.", "Energies are from the valence-band top, and states are counted down to −12 eV, or −17 for Cs 5p, Bi 6s, Bi 6p and S 3p. A shell may have gaps between its marks, so its centre is a mean and needn't be a level. Weight in a distant band can pull a mark far out, and the centre too.", "The shares of the highest filled and the lowest empty state are means over any states that are degenerate with them. Those within 0.3 eV can differ, since a flatter band nearby can outweigh that state.", "The rest of the states lies in shells that aren't named, such as most elements' outer s, or in no orbital, as between the atoms. Most metals' empty p shells aren't projected on, so their neighbours' counts and shares take in part of that weight.", "The empty d shell of Cs isn't projected on, so the other atoms' shares take in part of that weight.", "These states are calculated without spin–orbit coupling, which would split Bi 6p and Cs 5p.", "The remaining notes are on the crystal's structure and ground state.", "r²SCAN+rVV10 puts Cu's and Ag's filled d levels too high, so such a compound's gap is typically 0.6 to 1.1 eV too narrow, and can close.", "With spin–orbit coupling a gap in r²SCAN+rVV10 is usually too narrow, so it needn't be nearer the real one than the gap without."], "caution": "The crystal's structure or ground state is in some doubt; see the notes after the results.", "structure": {"cell": {"a": 13.335, "b": 8.1, "c": 6.882, "beta": 99.57}, "sites": [["Cs", "4e", 0.1765, 0.1185, 0.318], ["Ag", "4e", 0.0861, 0.7468, 0.5308], ["Ag", "4e", 0.2646, 0.6419, 0.3505], ["Bi", "4e", 0.4972, 0.1296, 0.7538], ["S", "4e", 0.0866, 0.5443, 0.2771], ["S", "4e", 0.3759, 0.6378, 0.0482], ["S", "4e", 0.3783, 0.1243, 0.0446]], "relaxed_in": "r²SCAN+rVV10", "starting_structure": "a measured one from the Crystallography Open Database"}, "values": {"filled_shells": {"Cs 5p": {"electrons_per_atom": 6.0, "centre_eV": -8.3, "lower_mark_eV": -8.7, "upper_mark_eV": -7.9}, "Ag 4d": {"electrons_per_atom": 9.8, "centre_eV": -3.42, "lower_mark_eV": -4.6, "upper_mark_eV": -1.8}, "Bi 6s": {"electrons_per_atom": 2.0, "centre_eV": -10.07, "lower_mark_eV": -13.8, "upper_mark_eV": -2.6}, "Bi 6p": {"electrons_per_atom": 2.2, "centre_eV": null, "lower_mark_eV": null, "upper_mark_eV": -2.0}, "S 3p": {"electrons_per_atom": 4.9, "centre_eV": -2.47, "lower_mark_eV": -5.0, "upper_mark_eV": -0.6}}, "shares_within_0.3_eV_of_the_valence_band_top_percent": {"S 3p": 66, "Ag 4d": 20, "Bi 6s": 7, "Bi 6p": 1, "the rest": 7}, "shares_within_0.3_eV_of_the_conduction_band_bottom_percent": {"Bi 6p": 62, "S 3p": 10, "Ag 4d": 1, "the rest": 27}, "shares_of_the_highest_filled_state_percent": {"S 3p": 67, "Ag 4d": 19, "Bi 6s": 7, "Bi 6p": 1, "the rest": 5}, "shares_of_the_lowest_empty_state_percent": {"Bi 6p": 64, "S 3p": 4, "Ag 4d": 1, "the rest": 31}}, "ground_state": {"method": "r²SCAN+rVV10", "program": "our DFT code", "energy_above_hull_meV_per_atom": 0, "magnetic_order": "none"}, "notes_on_the_results": {"notes": ["Part of Bi 6p lies far down, among the s bands, which pull its lower mark down to −12.6 eV, and can pull its centre too, which comes out at −4.63 eV, so neither is given as a value.", "The highest energy at which Cs 5p holds most of the states is −8.01 eV, and the next band begins 2.60 eV above that.", "The remaining notes are on the crystal's structure and ground state.", "The ground state's band edges weren't searched for again with spin–orbit coupling, so its gap with that may be too wide."]}, "run_times": {"this_property": ["Our DFT code, r²SCAN+rVV10 single point with density of states (28 atoms, 36 k-points, 280-point k-mesh for the density of states): 1.9 min on 16 vCPUs (AMD EPYC)."]}}